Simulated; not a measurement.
{"material": "amorphous SiO₂/largely crystalline HfO₂ with an oxide layer of 50% Dy and 50% Pa", "family": "dipole layers between amorphous silica and largely crystalline hafnia", "design": {"dopant": "Dy", "codopant": "Pa", "share": 50}, "added_cations_1e14_per_cm2": {"Dy": 3.63, "Pa": 3.63}, "method": "Learned potentials made this structure. NEP89 quenched the two films, and PET-MAD relaxed them, and then, with every mass set to 25 u, melted the middle of the stack at 5000 K, held it at 3200 K for 4.5 ps, cooled it to 1400 K in 9 ps and then to 100 K, and relaxed it. r²SCAN in our DFT code at 500 eV (PAW, Γ point, dipole correction) then relaxed it for up to 12 steps, towards 0.12 eV/Å. Atoms tagged 0 stayed where the potentials put them, and those tagged 2 moved as one body. The undoped stacks' and crystalline oxides' values were calculated beforehand in our DFT code, with the same PAW files. A threshold shift is the vacuum step of a blank, which is the same stack with a layer of HfO₂, less this stack's. The learned potential is poor for open 4f shells, so it melted Y in place of Dy, and only the DFT relaxation tells the two apart. There Dy is trivalent, with its 4f electrons held in the core, so their levels are left out of the gap.", "check_against_measurements": "This method missed its check: for six elements, differences between mean shifts were 0.32 V off, where 0.25 was allowed and predicting no change gives 0.44. That supports a large change's direction, and not its size. The other quantities are unchecked. Measured with Dy alone, in other stacks: about −0.25 V from a 1 nm cap, of which an unknown share reached the interface (Van Elshocht et al., Journal of Vacuum Science and Technology B 27, 209, 2009). No measured shift was compared for Pa.", "limits": "There is no silicon channel, gate metal or fixed charge, and the layer was put at the interface by hand. The potentials have no explicit long-range electrostatics. PET-MAD's energies favour large dipoles more than r²SCAN's do, so it probably exaggerates differences between layers. The slab's free faces can set its gap. The melt's height is fixed by an assumed volume for each oxide, which the added thickness mostly repeats.", "note": "This is one small glass. Its step scatters from glass to glass by 0.6 to 1.2 V, depending on the layer, so only the mean of many is a prediction. A state's shares are as our DFT code divides it among the atoms, and another division would give other shares.", "caution": "Some of these results are doubtful; see the notes after them.", "zero_of_the_shifts": "The blank only adds HfO₂ to HfO₂, which should shift nothing, yet its vacuum step lies 0.26 ± 0.05 V from that of the stack with no layer, for an unknown cause. So the zero of these shifts is unsure by about that much, and those from the blank were mostly more negative than the measured ones. This layer's mean shift is negative from the blank and positive from the stack with no layer, so the calculation doesn't show which way it moves a threshold.", "threshold_shift_of_all_cells_V": {"mean": -0.192, "standard_error": 0.068, "cells": 128, "mean_from_the_stack_with_no_layer": 0.073}, "r2SCAN": {"vacuum_step_hafnia_less_silica_eV": -0.878, "slab_gap_eV": 2.737, "highest_filled_state_shares": {"Si": 0.0, "O": 0.94, "Hf": 0.05, "Pa": 0.0, "Dy": 0.0}, "lowest_empty_state_shares": {"Si": 0.0, "O": 0.11, "Hf": 0.0, "Pa": 0.88, "Dy": 0.0}, "threshold_shift_V": -0.649, "largest_force_left_eV_per_angstrom": 0.142, "dopants": {"Dy": {"effective_coordination_number": 4.98, "oxygen_bond_angstrom": 2.248, "share_of_its_oxygens_on_Si": 0.3, "share_of_its_oxygens_on_Hf": 0.65}, "Pa": {"effective_coordination_number": 5.02, "oxygen_bond_angstrom": 2.167, "share_of_its_oxygens_on_Si": 0.37, "share_of_its_oxygens_on_Hf": 0.53}}, "Si_O_Si_bridges": 41, "oxygens_on_one_Si": 14, "O_O_bonds": 0}, "structure_from_the_learned_potentials": {"cell_angstrom": [10.5, 10.5, 30.0], "elements": "Si O O O O O O O O O Si O Si O O Si Si Si O O O O Si O O O O O Si O O Si O O O Si Si O O O O O O O O Si O Si O O Si Si Si O Si Si Si Si O O Si O O Si O O O Si O O Si O O O Hf Hf Hf O O Hf Hf O O O O Hf O O O Hf O O Hf O O O Hf O O Hf Hf Hf O Hf O O O O Hf O Hf O O O Hf Hf O O O O Hf O Hf O Hf O O O O Hf O O O O O O O Hf O O O O Hf Hf Pa Dy O Pa O O O O O Pa O Pa O O O Dy O Dy Dy O O O O O", "tags": "101111111000101100001001001001001111110001001000101111111000110011000111211211111111222211121212121221211221222221112122212122121222112111211222111111111111111111111111", "positions_angstrom": [[6.64, 4.378, 11.878], [1.604, 3.578, 8.883], [9.046, 1.615, 9.821], [10.229, 3.668, 10.794], [7.332, 5.677, 12.45], [8.3, 9.642, 10.073], [6.214, 0.506, 12.812], [5.527, 4.774, 10.744], [5.332, 9.342, 10.995], [5.848, 6.997, 9.246], [1.526, 3.075, 7.35], [8.261, 9.441, 5.619], [9.083, 2.582, 11.093], [1.726, 1.472, 7.285], [0.191, 8.595, 10.142], [0.088, 8.298, 13.117], [8.939, 3.014, 6.265], [4.393, 4.19, 7.292], [9.164, 0.213, 7.742], [5.529, 4.785, 6.234], [3.843, 0.971, 10.572], [5.599, 0.946, 6.448], [9.341, 0.075, 6.124], [10.442, 9.917, 13.495], [7.541, 5.536, 7.803], [2.897, 3.779, 6.686], [2.159, 0.801, 12.64], [0.413, 10.182, 5.862], [8.28, 0.438, 9.062], [10.204, 7.485, 14.475], [4.138, 5.215, 8.525], [7.196, 8.347, 6.251], [1.552, 5.427, 11.028], [6.285, 8.314, 13.362], [1.235, 0.604, 10.22], [9.659, 0.889, 13.789], [1.389, 9.56, 9.695], [5.995, 3.51, 13.11], [1.435, 9.415, 8.102], [3.192, 10.084, 6.214], [8.231, 4.339, 5.562], [6.439, 4.506, 18.07], [5.116, 2.912, 7.988], [6.744, 0.899, 8.777], [8.494, 6.993, 9.914], [7.1, 5.345, 6.244], [7.702, 2.66, 7.289], [7.386, 6.855, 8.747], [2.841, 9.102, 10.232], [7.171, 6.848, 5.563], [1.269, 3.95, 10.443], [4.78, 5.911, 9.86], [2.378, 1.344, 11.139], [7.676, 3.334, 11.183], [4.207, 9.972, 10.03], [9.146, 8.339, 10.544], [5.554, 9.555, 12.603], [1.708, 10.411, 6.846], [7.702, 8.119, 7.781], [9.097, 1.572, 5.473], [5.621, 3.604, 16.964], [3.303, 5.93, 13.175], [4.488, 10.1, 8.443], [6.295, 1.896, 7.586], [1.466, 7.687, 12.427], [9.429, 1.692, 12.405], [5.653, 8.899, 6.269], [4.717, 10.113, 6.834], [10.487, 3.394, 6.776], [2.23, 2.939, 11.278], [2.491, 6.472, 11.866], [3.69, 6.708, 10.76], [4.676, 5.952, 24.526], [1.055, 5.929, 20.804], [4.185, 0.773, 20.667], [6.115, 9.455, 23.0], [0.046, 9.681, 19.151], [3.312, 2.478, 20.197], [1.131, 4.383, 14.22], [7.662, 0.614, 20.293], [2.491, 7.784, 20.429], [8.865, 9.477, 20.459], [1.343, 7.72, 18.699], [3.519, 5.957, 19.871], [2.234, 5.954, 24.475], [0.864, 2.454, 22.995], [9.926, 9.454, 24.526], [5.0, 0.705, 22.709], [0.853, 2.809, 20.958], [6.091, 1.9, 14.166], [3.745, 9.258, 20.37], [10.249, 7.704, 22.712], [10.453, 5.928, 19.033], [5.001, 7.703, 22.713], [0.093, 5.745, 16.981], [10.25, 4.205, 22.71], [7.498, 7.896, 20.363], [2.234, 2.455, 24.468], [2.308, 8.904, 15.079], [8.78, 4.203, 24.103], [6.117, 2.454, 23.005], [10.328, 4.001, 15.795], [9.926, 5.954, 24.526], [5.248, 9.652, 17.936], [5.548, 9.849, 16.002], [5.0, 4.203, 22.712], [2.276, 0.702, 22.513], [8.235, 0.906, 14.607], [0.865, 5.955, 23.0], [2.234, 9.458, 24.473], [3.528, 4.202, 24.101], [7.485, 2.457, 24.482], [7.528, 4.2, 22.519], [2.704, 0.52, 16.613], [2.688, 2.05, 17.984], [2.379, 4.207, 20.433], [7.528, 0.71, 22.519], [2.641, 6.285, 15.846], [7.527, 7.704, 22.518], [4.675, 9.453, 24.524], [3.528, 0.702, 24.098], [9.263, 4.448, 19.4], [6.114, 5.953, 23.002], [6.492, 6.079, 20.704], [3.529, 7.702, 24.102], [7.485, 9.458, 24.473], [5.962, 2.038, 20.81], [2.278, 4.206, 22.514], [1.407, 3.856, 18.713], [8.779, 7.704, 24.102], [9.928, 2.453, 24.523], [10.249, 0.704, 22.708], [6.226, 6.973, 15.653], [4.141, 0.63, 18.686], [4.675, 2.452, 24.527], [9.598, 2.759, 17.226], [1.166, 0.936, 18.919], [10.213, 2.532, 19.31], [7.485, 5.955, 24.475], [8.597, 2.354, 20.557], [9.078, 7.24, 19.309], [2.277, 7.704, 22.518], [0.865, 9.454, 22.998], [8.78, 0.704, 24.103], [2.373, 0.633, 14.664], [7.955, 6.599, 14.175], [6.506, 2.441, 16.209], [4.643, 8.045, 15.073], [6.278, 9.617, 20.92], [8.786, 4.733, 14.98], [10.385, 9.19, 17.104], [0.237, 1.628, 14.765], [1.035, 9.205, 20.85], [1.136, 7.679, 16.346], [2.087, 3.064, 16.216], [3.062, 4.353, 14.737], [4.144, 9.566, 13.481], [4.111, 2.038, 14.462], [9.259, 8.051, 12.157], [8.238, 1.094, 16.841], [6.814, 0.382, 18.416], [5.128, 6.322, 18.372], [7.259, 4.048, 20.182], [4.354, 3.121, 17.808], [9.232, 0.728, 18.797], [4.087, 8.018, 17.301], [6.322, 8.068, 18.73], [4.951, 4.552, 15.799]]}, "structure_after_r2SCAN": {"cell_angstrom": [10.5, 10.5, 30.0], "elements": "Si O O O O O O O O O Si O Si O O Si Si Si O O O O Si O O O O O Si O O Si O O O Si Si O O O O O O O O Si O Si O O Si Si Si O Si Si Si Si O O Si O O Si O O O Si O O Si O O O Hf Hf Hf O O Hf Hf O O O O Hf O O O Hf O O Hf O O O Hf O O Hf Hf Hf O Hf O O O O Hf O Hf O O O Hf Hf O O O O Hf O Hf O Hf O O O O Hf O O O O O O O Hf O O O O Hf Hf Pa Dy O Pa O O O O O Pa O Pa O O O Dy O Dy Dy O O O O O", "tags": "101111111000101100001001001001001111110001001000101111111000110011000111211211111111222211121212121221211221222221112122212122121222112111211222111111111111111111111111", "positions_angstrom": [[6.644, 4.304, 11.918], [1.604, 3.578, 8.883], [9.027, 1.658, 9.775], [10.257, 3.621, 10.86], [7.391, 5.545, 12.553], [8.323, 9.652, 10.085], [6.346, 0.401, 12.679], [5.651, 4.746, 10.694], [5.354, 9.272, 10.915], [5.848, 6.997, 9.246], [1.526, 3.075, 7.35], [8.261, 9.441, 5.619], [9.142, 2.49, 11.129], [1.726, 1.472, 7.285], [0.198, 8.578, 10.116], [0.141, 8.107, 13.094], [8.939, 3.014, 6.265], [4.393, 4.19, 7.292], [9.164, 0.213, 7.742], [5.529, 4.785, 6.234], [3.886, 0.933, 10.566], [5.599, 0.946, 6.448], [9.341, 0.075, 6.124], [10.65, 9.723, 13.504], [7.541, 5.536, 7.803], [2.897, 3.779, 6.686], [2.197, 0.774, 12.594], [0.413, 10.182, 5.862], [8.28, 0.438, 9.062], [10.285, 7.201, 14.4], [4.138, 5.215, 8.525], [7.196, 8.347, 6.251], [1.614, 5.361, 11.039], [6.258, 8.194, 13.229], [1.264, 0.597, 10.178], [9.805, 0.672, 13.688], [1.397, 9.54, 9.689], [5.811, 3.489, 13.08], [1.435, 9.415, 8.102], [3.192, 10.084, 6.214], [8.231, 4.339, 5.562], [6.582, 4.059, 17.976], [5.116, 2.912, 7.988], [6.744, 0.899, 8.777], [8.493, 6.992, 9.913], [7.1, 5.345, 6.244], [7.702, 2.66, 7.289], [7.386, 6.855, 8.747], [2.843, 9.072, 10.236], [7.171, 6.848, 5.563], [1.288, 3.906, 10.45], [4.827, 5.875, 9.852], [2.413, 1.313, 11.098], [7.718, 3.164, 11.441], [4.21, 9.932, 10.01], [9.16, 8.333, 10.544], [5.598, 9.492, 12.506], [1.708, 10.411, 6.846], [7.702, 8.119, 7.781], [9.097, 1.572, 5.473], [5.839, 3.112, 16.893], [3.403, 5.879, 13.196], [4.488, 10.1, 8.443], [6.295, 1.896, 7.586], [1.518, 7.58, 12.364], [9.601, 1.461, 12.294], [5.653, 8.899, 6.269], [4.717, 10.113, 6.834], [10.487, 3.394, 6.776], [2.295, 2.905, 11.234], [2.566, 6.382, 11.882], [3.754, 6.65, 10.781], [4.882, 5.418, 24.341], [1.223, 5.408, 20.61], [4.336, 0.271, 20.524], [6.321, 8.922, 22.814], [0.206, 9.163, 18.987], [3.508, 1.994, 20.014], [1.392, 4.177, 14.143], [7.839, 0.078, 20.119], [2.673, 7.254, 20.245], [8.998, 8.895, 20.206], [1.467, 7.21, 18.52], [3.646, 5.458, 19.525], [2.441, 5.42, 24.29], [1.071, 1.921, 22.809], [10.133, 8.92, 24.341], [5.206, 0.171, 22.523], [1.049, 2.307, 20.77], [6.232, 1.796, 14.015], [3.91, 8.73, 20.194], [10.455, 7.171, 22.526], [10.582, 5.416, 18.846], [5.208, 7.169, 22.528], [0.319, 5.29, 16.794], [10.457, 3.671, 22.525], [7.562, 7.31, 20.139], [2.441, 1.921, 24.282], [2.436, 8.46, 14.904], [8.987, 3.669, 23.918], [6.324, 1.92, 22.819], [10.59, 3.45, 15.646], [10.133, 5.42, 24.341], [5.406, 9.139, 17.849], [5.764, 9.39, 15.898], [5.207, 3.669, 22.527], [2.482, 0.168, 22.327], [8.386, 0.582, 14.455], [1.072, 5.421, 22.815], [2.441, 8.924, 24.288], [3.735, 3.668, 23.915], [7.692, 1.923, 24.297], [7.735, 3.666, 22.334], [2.836, 0.084, 16.435], [2.855, 1.572, 17.858], [2.553, 3.721, 20.245], [7.734, 0.176, 22.334], [3.04, 5.77, 15.939], [7.734, 7.17, 22.333], [4.882, 8.919, 24.338], [3.735, 0.168, 23.912], [9.436, 3.912, 19.221], [6.321, 5.419, 22.817], [6.702, 5.531, 20.661], [3.736, 7.169, 23.916], [7.691, 8.924, 24.288], [6.137, 1.5, 20.626], [2.485, 3.672, 22.328], [1.606, 3.317, 18.514], [8.986, 7.17, 23.917], [10.135, 1.919, 24.338], [10.455, 0.17, 22.523], [6.276, 6.555, 15.53], [4.243, 0.085, 18.549], [4.882, 1.918, 24.341], [9.784, 2.264, 17.077], [1.343, 0.424, 18.747], [10.376, 2.011, 19.156], [7.692, 5.421, 24.29], [8.77, 1.823, 20.391], [9.141, 6.648, 19.074], [2.484, 7.17, 22.332], [1.072, 8.92, 22.813], [8.987, 0.17, 23.917], [2.514, 0.296, 14.538], [8.19, 6.096, 14.361], [6.752, 2.058, 16.04], [4.808, 7.795, 14.849], [6.437, 9.077, 20.705], [8.999, 4.176, 14.836], [10.634, 8.732, 16.929], [0.358, 1.464, 14.644], [1.214, 8.675, 20.664], [1.405, 7.223, 16.24], [2.311, 2.658, 16.007], [3.314, 4.037, 14.612], [4.208, 9.542, 13.412], [4.306, 1.715, 14.384], [9.304, 8.019, 12.139], [8.393, 0.612, 16.688], [6.975, -0.118, 18.238], [5.017, 5.798, 17.746], [7.423, 3.546, 20.029], [4.601, 2.47, 17.632], [9.406, 0.214, 18.627], [4.092, 7.75, 17.035], [6.308, 7.412, 18.527], [5.144, 4.147, 15.816]]}, "notes_on_the_results": {"known_limit": "Where our DFT code holds a lanthanide's 4f shell in the core, it uses pslibrary's PAW files with an added f projector. That projector was set by agreement with VASP, so a repeat in VASP isn't wholly independent. "}, "run_times": ["melt and quench of 2 cells with the learned potential PET-MAD, 64 runs (168 atoms): 2,068 to 5,717 s each on 4 vCPUs (AMD EPYC, Intel Xeon).", "r²SCAN relaxation in our DFT code, 128 runs (168 atoms): 324 to 1,745 s each on 16 vCPUs (AMD EPYC, Intel Xeon).", "HSE06 single point in our DFT code, 4 runs (168 atoms): 558 to 1,203 s each on 16 vCPUs (AMD EPYC, Intel Xeon)."]}